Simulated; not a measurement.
{"formula": "Ta2PdSe6", "space_group": "C2/m", "property": "electric field gradients and quadrupole couplings", "method": {"name": "r²SCAN+rVV10", "program": "dft", "known_error": "In our tests on 74 crystals, 83 quadrupole couplings of various elements lay typically 10% from the measured ones, and within 25% four times in five, though small ones can be far off."}, "notes": ["The gradients are for atoms at rest. Vzz is the tensor's principal value of largest size. A coupling is the size of eQVzz/h, for the isotope's tabulated quadrupole moment Q (Stone, IAEA, INDC(NDS)-0833, 2021). A site's number counts its element's sites in the structure's order.", "Spin–orbit coupling is left out, which can move the gradients at and beside Ta. In our tests it moved some heavy elements' by next to nothing, and Bi's in Bi₂Se₃ by over half."], "caution": "Some of these results are doubtful; see the notes after them.", "values": {"sites": {"Pd": {"Vzz_1e21_V_per_m2": null}, "Ta": {"Vzz_1e21_V_per_m2": -10.9, "asymmetry": 0.99, "isotope": "181Ta", "quadrupole_coupling_size_MHz": 834, "highest_NQR_line_MHz": 160}, "Se1": {"Vzz_1e21_V_per_m2": 12.9, "asymmetry": 0.96}, "Se2": {"Vzz_1e21_V_per_m2": 12.5, "asymmetry": 0.09}, "Se3": {"Vzz_1e21_V_per_m2": -5.01, "asymmetry": 0.13}}}, "structure": {"cell": {"a": 12.609, "b": 3.386, "c": 10.505, "beta": 116.43}, "sites": [["Pd", "2a", 0, 0, 0], ["Ta", "4i", 0.3194, 0, 0.7091], ["Se", "4i", 0.0083, 0, 0.2387], ["Se", "4i", 0.217, 0, 0.1264], ["Se", "4i", 0.3401, 0, 0.4602]], "relaxed_in": "r²SCAN+rVV10", "starting_structure": "a calculated one from the Materials Project"}, "ground_state": {"method": "r²SCAN+rVV10", "program": "dft", "energy_above_hull_meV_per_atom": 0, "magnetic_order": "none"}, "notes_on_the_results": {"notes": ["In 10²¹ V/m², Vzz comes out as −2.81 (asymmetry 0.47) at Pd. That isn't given as a value, since it's what is left of large parts that cancel, on which our codes have disagreed.", "By Löwdin's projections, Ta's d orbitals hold 3.76 electrons, and dxy + dx²−y² − (dxz + dyz)/2 − dz² is −0.14, with z along the axis of Vzz. These counts move charge from anions to cations, so they compare only between sites with like neighbours, and to about 0.03 electron. A positive imbalance makes Vzz more positive, but uneven p orbitals, which aren't counted, often outweigh it.", "At Se1, Se2 and Se3, a coarser mesh of k-points may change the gradient by up to a quarter, or by 0.04 × 10²¹ V/m² where it is small.", "Where the asymmetry is near 1, Vzz's sign and axis say little."]}, "run_times": {"this_property": ["r²SCAN+rVV10 single point with electric field gradients, 2 runs (9 atoms): 18 s (1,080 k-points) and 39 s (2,100 k-points) on 16 vCPUs.", "r²SCAN+rVV10 single point (9 atoms, 432 k-points): 13 s on 16 vCPUs (AMD EPYC).", "Together these used 19 vCPU-minutes."]}}